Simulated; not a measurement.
{"formula": "Sc6NpO12", "space_group": "R-3", "property": "Mössbauer parameters", "of": {"nucleus": "237Np"}, "method": {"name": "r²SCAN", "program": "dft", "known_error": "In our tests its isomer shifts missed 6 measured ones by 6 mm/s on average, of a range of 92."}, "notes": ["The parameters are for atoms at rest. They are calculated with harder PAW data than usual. Velocities are for the γ ray of 59.54 keV. They are calculated without the U, on the structure and in the magnetic order that r²SCAN+U gave. The coupling is eQVzz, for the ground level's tabulated quadrupole moment Q of +3886 mb (Stone, IAEA, INDC(NDS)-0833, 2021).", "The isomer shift is against NpAl₂, from the density at the nucleus by a straight line that is fitted to the measured shifts of 6 sites. So few sites, of which only one is in a metal, make the known error itself unsure. The one of Np(VI) was missed by 16 mm/s when it was left out of the fit. We haven't compared this nucleus's calculated couplings with measured ones.", "Spin–orbit coupling is left out, which can move the gradients at and beside Np. In our tests it moved some heavy elements' by next to nothing, and Bi's in Bi₂Se₃ by over half.", "The gradients are those of the magnetic state, whose order, uneven filling of the orbitals or slight distortion can give a site a gradient or an asymmetry that the structure's symmetry forbids.", "The remaining notes are on the crystal's structure and ground state.", "The ground state's moments on neptunium are the spins alone, without the orbital moments that spin–orbit coupling brings. The real moments on neptunium, and their order, may be quite different, or they may vanish.", "With spin–orbit coupling a gap in r²SCAN+U is usually too narrow, so it needn't be nearer the real one than the gap without.", "r²SCAN+U can choose the wrong magnetic order, or give one to a crystal that really has none."], "caution": "The crystal's structure or ground state is in some doubt; see the notes after the results.", "structure": {"cell": {"a": 9.407, "c": 8.795}, "sites": [["Sc", "18f", 0.0286, 0.2455, 0.6362], ["Np", "3a", 0, 0, 0], ["O", "18f", 0.0211, 0.1956, 0.8778], ["O", "18f", 0.0227, 0.2137, 0.3925]], "relaxed_in": "r²SCAN+U (U = 1 eV on Np)", "starting_structure": "a calculated one from the Alexandria database"}, "values": {"sites": {"Np": {"isomer_shift_mm_per_s": -64, "quadrupole_coupling_mm_per_s": null}}}, "ground_state": {"method": "r²SCAN+U", "program": "dft", "energy_above_hull_meV_per_atom": 0, "magnetic_order": "ferromagnetic", "kind_of_order_is_decided_in_this_method": false}, "notes_on_the_results": {"notes": ["At Np the calculation gives a quadrupole coupling eQVzz of +94.12 mm/s, from Vzz = +48.1 along c and η = 0, with Vzz in 10²¹ V/m².", "No quadrupole coupling is given as a value, since the f shell may be partly filled, and this calculation can't be relied on for which of its orbitals are filled.", "No hyperfine field is given, since at Np it usually comes mostly from the 5f electrons' orbital moment, which needs spin–orbit coupling.", "The remaining notes are on the crystal's structure and ground state.", "The magnetic order is undecided, since the lowest states are too close to rank with confidence.", "The gap depends on the order: in r²SCAN+U and on the same k-points, another state, with opposed spins and no net moment, has a gap that is 0.08 eV wider.", "The electrons with a U may settle in several states, and this is the lowest that a search found in this cell."]}, "run_times": {"this_property": ["r²SCAN single point (19 atoms, 54 k-points, spin-polarised): 44 s on 4 vCPUs (Intel Xeon).", "r²SCAN single point (19 atoms, 160 k-points, spin-polarised): 26 s on 16 vCPUs (Intel Xeon).", "r²SCAN single point with electric field gradients (19 atoms, 160 k-points, spin-polarised, 800 eV cutoff): 58 s on 16 vCPUs (Intel Xeon).", "Together these used 25 vCPU-minutes."]}}